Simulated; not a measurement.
{"formula": "Sr3Mg7Ag2", "space_group": "R-3m", "property": "electric field gradients and quadrupole couplings", "method": {"name": "r²SCAN", "program": "dft", "known_error": "In our tests on 74 crystals, 83 quadrupole couplings of various elements lay typically 10% from the measured ones, and within 25% four times in five, though small ones can be far off."}, "notes": ["The gradients are for atoms at rest. Vzz is the tensor's principal value of largest size. A coupling is the size of eQVzz/h, for the isotope's tabulated quadrupole moment Q (Stone, IAEA, INDC(NDS)-0833, 2021). A site's number counts its element's sites in the structure's order."], "caution": "Some of these results are doubtful; see the notes after them.", "structure": {"cell": {"a": 6.304, "c": 29.152}, "sites": [["Sr", "3a", 0, 0, 0], ["Sr", "6c", 0, 0, 0.1445], ["Mg", "3b", 0, 0, 0.5], ["Mg", "18h", 0.1667, 0.8333, 0.2581], ["Ag", "6c", 0, 0, 0.3333]], "relaxed_in": "r²SCAN", "starting_structure": "a calculated one from the Alexandria database"}, "values": {"sites": {"Sr1": {"Vzz_1e21_V_per_m2": 2.15, "asymmetry": 0.0, "isotope": "87Sr", "quadrupole_coupling_size_MHz": 15.8, "highest_NQR_line_MHz": 2.64}, "Sr2": {"Vzz_1e21_V_per_m2": -0.55, "asymmetry": 0.0, "isotope": "87Sr", "quadrupole_coupling_size_MHz": 4.04, "highest_NQR_line_MHz": 0.674}, "Mg1": {"Vzz_1e21_V_per_m2": 0.13, "asymmetry": 0.0, "Vzz_axis": "along c", "isotope": "25Mg", "quadrupole_coupling_size_MHz": 0.615, "highest_NQR_line_MHz": 0.185}, "Mg2": {"Vzz_1e21_V_per_m2": 0.59, "asymmetry": 0.36, "Vzz_axis": "at right angles to c", "isotope": "25Mg", "quadrupole_coupling_size_MHz": 2.85, "highest_NQR_line_MHz": 0.834}, "Ag": {"Vzz_1e21_V_per_m2": -3.64, "asymmetry": 0.0}}}, "ground_state": {"method": "r²SCAN", "program": "dft", "energy_above_hull_meV_per_atom": 28, "magnetic_order": "none"}, "notes_on_the_results": {"notes": ["At Mg1, a coarser mesh of k-points changes the gradient by 7%.", "At Mg2, a coarser mesh of k-points changes the gradient by 11%.", "At Sr1, Sr2 and Ag, a coarser mesh of k-points may change the gradient by up to a quarter, or by 0.04 × 10²¹ V/m² where it is small."]}, "run_times": {"this_property": ["r²SCAN single point with electric field gradients (12 atoms, 700 k-points): 11 s on 16 vCPUs (AMD EPYC).", "r²SCAN single point with electric field gradients (12 atoms, 256 k-points): 15 s on 4 vCPUs (AMD EPYC).", "Together these used 3.9 vCPU-minutes."]}}